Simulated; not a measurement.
{"property": "capture of carriers at a defect's level", "host": "crystalline InGaZnO₄, with Ga and Zn ordered in rows", "formula": "InGaZnO4", "space_group": "P2/m", "defect": "Li on a site of Zn next to an interstitial F", "symbol": "Li_Zn–F_i", "level": "(+1/0)", "series": ["Capture at the levels of Li_Zn–F_i in crystalline InGaZnO₄, with Ga and Zn ordered in rows", "Capture at the (+1/0) level of Li_Zn in crystalline InGaZnO₄, with Ga and Zn ordered in rows, alone and with a neighbouring defect", "Capture at the (+1/0) level of F_i in crystalline InGaZnO₄, with Ga and Zn ordered in rows, alone and with a neighbouring defect"], "method": "Every value is calculated by DFT, and not measured, in our plane-wave PAW DFT code. Each is under its method's name: the screened hybrid HSE06; DD-r²SCAN, which is r²SCAN with a share of 1/ε∞ = 0.247 of unscreened exact exchange; the middle-range hybrid HISS; or plain r²SCAN, whose gap is too narrow. The cell has 168 sites, on r²SCAN's lattice, with one mean-value k-point and smooth cutoffs centred on 510 eV (HSE06 and HISS) and 570 eV (DD-r²SCAN and r²SCAN). Each charge's start came from a search of many sites, shapes and spins in r²SCAN and HSE06, on an earlier build. HSE06 relaxed those starts. To find two states that a downhill path joins, one charge's structure is then given the other charge and relaxed. Each method relaxed both states at those spins, and followed each along the line through the minima, with closed shells kept unpolarised. Lower electronic states were searched for at both minima's structures, and not at the other points. The points take a looser SCF tolerance than the default, which moved a test's energy by under 0.2 meV. Where the carrier leaves its orbital on the defect, the difference of the two curves is extended as a straight line. Levels have Kumagai and Oba's correction (Phys. Rev. B 89, 195205), and count from that method's own band edges. The ions beyond the cell are added, as a second vibration that a point charge displaces, to the relaxation energies, Huang–Rhys factors, light, barriers and cross-sections. Cross-sections follow Alkauskas, Yan and Van de Walle (Phys. Rev. B 90, 075202), on each method's anharmonic curves. All take HSE06's electron–phonon coupling with the bands within 26 meV of the edge, uncorrected for the cell's charge, and a point charge's Sommerfeld factor at HSE06's harmonic mean mass. That analysis is by our own code. There is no spin–orbit coupling, dispersion term, vibrational entropy or narrowing of the gap by vibrations.", "lab_check": {"result": "This kind missed most of the marks that were set before it was compared with measurements. Only its levels passed. The figures are HSE06's, mostly for Si, Ge and GaN, and no gate oxide or silicon nitride was checked.", "levels": "Passed in HSE06 and DD-r²SCAN, and missed in the other two. 55 of 57 were found, and missed by 0.13 eV on average (10% of the gap), and by up to 0.67. DD-r²SCAN's missed by 0.13, HISS's by 0.18 and r²SCAN's by 0.28. Differences within a host missed by 0.14 eV, which is 90% of their mean size, though those over 0.2 eV had the right sign in 93% of pairs. The only three in oxides (Ga₂O₃ and ZnO) were all about 0.4 eV too shallow (34 to 71% of their depth). HSE06's gaps of GaN and AlN are 8% too narrow, and the other hybrids' 5 to 16% too wide. Oxides' gaps may be further off.", "relaxation_energies": "Missed. 20 were too large by 0.17 eV on average (53% of the measured mean), as an offset and not a factor, and the other hybrids' were larger still. In GaN about 0.07 eV of that comes from how the measured ones are defined. Changes within a host were good to 28%, and those over 0.1 eV had the right sign in 96% of pairs. Ten phonon energies were 37% too low, largely as they leave out the ions beyond the cell.", "light": "Missed. All 16 energies were too low, by 0.45 eV on average (17%; DD-r²SCAN's missed by 12% and HISS's by 11%) and by up to 1.3 in ZnO, though changes over 0.2 eV within a host all had the right sign. Ten widths in GaN were within 11% on average, but their order was unreliable.", "cross_sections": "Missed badly. 30 of 44 got a value. The 16 that release under three times their relaxation energy were off by a median factor of 10, and by up to 10⁵. The other 14 were off by a median factor of about 6,000, and by up to 10¹⁰ or more, nearly all too low, as were all 7 at attractive centres.", "barriers": "Missed. The cross-sections' own had a value for only 11, which missed by 0.02 eV on average, or as much as their size. Of the 16 classical barriers on the curves, 8 were under 0.1 eV, and the rest were 0.12 to 2.3 eV. So a high barrier or a small cross-section here doesn't show that the real capture is slow."}, "known_error": "A random sample, of 69 levels of 25 defects, was repeated in HSE06 in a cell about twice as large, at one k-point. In gaps over 2 eV the levels moved by 0.3% of the gap on average, the relaxation energies by 1.5% of their mean and the barriers by 5% of theirs. In narrower gaps those were 1.3%, 7% and 27%, the last mostly in a few cases. Cross-sections typically moved under twofold, but at worst by over 10⁵ (in Ge). By the later, fuller set of those repeats, about one in nine distances between the minima, and one in seven Huang–Rhys factors, moved by 10% or more. Searching 26 crossings in all coordinates changed their barriers by about 20% of their mean, and lowered 5 by over 0.1 eV. In a small cell, VASP's HSE06 repeated 172 sums of the two relaxation energies to 0.3% of their mean in the wider gaps, and to 0.5% in the narrower. In one more it ended in another electronic state, and was 55% higher. A barrier that rests on an extended curve is rough. Searching 61 defects again, with three times the random moves, found a lower state at 7 of their 183 stable charges (4%).", "definitions": "Q is the mass-weighted distance along the straight line from the higher charge's minimum (x = 0) to the lower's (x = 1). A charge's relaxation energy is its energy at the other's structure above its own minimum. Its phonon energy is from the cell's curvature along Q about that minimum, and its Huang–Rhys factor counts the phonons in its relaxation. A barrier on the curves is the least classical energy at which the two states meet, with the carrier at its band's edge. Tunnelling or a crossing off the line can make a real activation energy far lower, and a repulsive centre's field adds to it. Marcus's is (released − λ)²/4λ, for the mean relaxation energy λ, where the two are within twofold. A capture is inverted if it releases more than the final charge's relaxation energy. Light's energies are vertical ones, between the level and that band's edge. They're given where they lie in the gap and both charges keep the carrier on the defect, and don't show that it glows. A width is at half height, for a Gaussian. It takes one vibration along the line for all those in the cell, and so is narrower than they would give wherever soft and stiff ones both take part. A cross-section is for direct capture by many phonons alone, into one final structure, and is the coefficient over √(3kT/m), with the density-of-states mass. It leaves out capture through excited or hydrogen-like states, other vibrations, Auger capture and light, so a real one can be far larger. The carrier is taken to be in its band, though many oxides trap holes by themselves. A host's atom between the sites, with an empty site beside it, has sometimes just swung aside by about 1 Å, with its bonds whole. A small v is a vacancy.", "notes_with_values_in_HSE06_unless_they_name_another_method": ["Some of these results are doubtful; see the notes after them."], "band_gap_eV": {"HSE06": 3.02, "DD-r²SCAN": 4.08, "HISS": 4.04, "r²SCAN": 1.79}, "level_above_valence_band_eV": {"HSE06": 0.3, "DD-r²SCAN": 0.86, "HISS": 0.72}, "distance_between_the_minima_u½Å": {"HSE06": 3.11, "DD-r²SCAN": 3.67, "HISS": 4.27}, "longest_move_of_an_atom_Å": {"HSE06": 0.19, "DD-r²SCAN": 0.26, "HISS": 0.32}, "part_of_each_relaxation_energy_from_ions_beyond_the_cell_eV": 0.26, "states": [{"charge": 1, "net_spin_μB": 3, "structure_in_HSE06": "One F lies between the sites, with 1 Li at 1.88 Å, 1 Ga at 1.92 Å, 1 Zn at 1.99 Å and 3 O at 2.31 to 2.41 Å. One Li lies on a 5-fold site of Zn, with 1 F at 1.88 Å and 5 O at 1.94 to 2.41 Å. Those two atoms are 1.88 Å apart.", "relaxation_is_a_rough_one_from_an_extended_curve_in": "HSE06, DD-r²SCAN and HISS", "relaxation_energy_eV": {"HSE06": 0.79, "DD-r²SCAN": 1.05, "HISS": 1.22}, "phonon_energy_meV": {"HSE06": 24, "DD-r²SCAN": 24, "HISS": 24}, "Huang_Rhys_factor": {"HSE06": 26.0, "DD-r²SCAN": 37.0, "HISS": 43.0}}, {"charge": 0, "net_spin_μB": 2, "structure_in_HSE06": "One F lies between the sites, with 1 Li at 1.80 Å, 1 Ga at 1.94 Å, 1 Zn at 2.03 Å and 3 O at 2.26 to 2.39 Å. One Li lies on a 5-fold site of Zn, with 1 F at 1.80 Å and 5 O at 1.91 to 2.48 Å. Those two atoms are 1.80 Å apart.", "relaxation_energy_eV": {"HSE06": 1.31, "DD-r²SCAN": 1.49, "HISS": 1.6}, "phonon_energy_meV": {"HSE06": 32, "DD-r²SCAN": 31, "HISS": 30}, "Huang_Rhys_factor": {"HSE06": 37.0, "DD-r²SCAN": 44.0, "HISS": 49.0}}], "electron_capture": {"reaction": "Li_Zn–F_i(+1) + e⁻ → Li_Zn–F_i(0)", "centre": "attractive", "energy_released_eV": {"HSE06": 2.72, "DD-r²SCAN": 3.22, "HISS": 3.32}, "barrier_rests_on_an_extended_curve_in": "HSE06, DD-r²SCAN and HISS", "Marcus's_barrier_eV": {"HSE06": 0.67, "DD-r²SCAN": 0.75, "HISS": 0.64}, "emitted_light_eV": {"HSE06": 1.41, "DD-r²SCAN": 1.73, "HISS": 1.72}, "its_width_at_0_K_eV": {"HSE06": 0.53, "DD-r²SCAN": 0.53, "HISS": 0.5}, "doubts_on_the_cross_section": "An attractive centre often captures much faster through its hydrogen-like states.", "direct_multiphonon_cross_section_at_300_K_cm²": {"HSE06": 1.1e-19, "DD-r²SCAN": 2.1e-21, "HISS": 1.9e-22}, "its_range_among_the_hybrids_in_decades": 2.8, "in_HSE06": {"coupling_eV_per_u½Å": 0.011, "coupling_taken_at": "Li_Zn–F_i(+1)", "Sommerfeld_factor_at_300_K": 6.9, "coefficient_at_300_K_cm³_per_s": 2.6e-12, "cross_section_cm²": {"150 K": 6e-21, "450 K": 8e-19}, "its_activation_energy_near_300_K_eV": 0.13}}, "hole_capture": {"reaction": "Li_Zn–F_i(0) + h⁺ → Li_Zn–F_i(+1)", "centre": "neutral", "energy_released_eV": {"HSE06": 0.3, "DD-r²SCAN": 0.86, "HISS": 0.72}, "barrier_rests_on_an_extended_curve_in": "HSE06, DD-r²SCAN and HISS", "barrier_on_the_curves_eV": {"DD-r²SCAN": 0.01, "HISS": 0.07}, "Marcus's_barrier_eV": {"HSE06": 0.13, "DD-r²SCAN": 0.03, "HISS": 0.08}, "absorbed_light_that_frees_the_carrier_eV": {"HSE06": 1.61, "DD-r²SCAN": 2.35, "HISS": 2.33}, "direct_multiphonon_cross_section_at_300_K_cm²": {"HSE06": 4.4e-16, "DD-r²SCAN": 1.9e-14, "HISS": 2.6e-15}, "its_range_among_the_hybrids_in_decades": 1.6, "in_HSE06": {"coupling_eV_per_u½Å": 0.023, "coupling_taken_at": "Li_Zn–F_i(+1)", "Sommerfeld_factor_at_300_K": 1.0, "coefficient_at_300_K_cm³_per_s": 3.6e-09, "cross_section_cm²": {"150 K": 1.1e-16, "450 K": 8.6e-16}, "its_activation_energy_near_300_K_eV": 0.05}}, "agreement_between_methods": {"the_level_lies": {"in the gap's lower half": "HSE06, DD-r²SCAN and HISS"}, "the_lower_barrier_on_the_curves_is": {"the hole's": "HSE06, DD-r²SCAN and HISS"}, "the_electron's_capture_is": {"inverted": "HSE06, DD-r²SCAN and HISS"}, "the_hole's_capture_is": {"not inverted": "HSE06, DD-r²SCAN and HISS"}, "range_of_λ_among_the_hybrids_as_percent_of_its_mean": 29}, "atoms_in_HSE06": {"orbital_that_takes_the_carrier": "By Löwdin's projections at x = 0.5 and one k-point, which can make like atoms differ, it has 45% on O6 (mostly p) and 26% on O10 (mostly p), and 9% on the half of the atoms that is furthest from the defect.", "bonds_and_near_distances_that_change_most_Å_from_+1_to_0": ["O6–O10 2.37 → 2.65", "Zn1–O6 2.317 → 2.055", "Ga1–O6 2.092 → 1.920", "Ga2–O10 2.381 → 2.252", "Zn1–O3 2.130 → 2.236", "F1–Li1 1.875 → 1.798", "Ga2–O9 1.862 → 1.938"], "columns": "atom | place at x = 0, in Å from the defect's middle | move to x = 1, in Å | moments at x = 0 and 1, in μB | Bader charges likewise", "nearest_atoms": ["F1 | -0.06 -0.94 0.03 | -0.01 0.14 -0.06 | 0.05 0.06 | -0.78 -0.79", "Li1 | 0.06 0.94 -0.03 | 0.03 0.06 -0.04 | 0.01 0.01 | 0.91 0.90", "Ga1 | -1.68 -1.96 0.07 | 0.09 -0.05 -0.03 | 0.01 0.01 | 2.05 2.05", "O1 | 0.06 2.84 0.34 | 0.00 0.02 0.00 | 0.00 0.00 | -1.37 -1.37", "Zn1 | 1.69 -1.89 0.01 | -0.12 -0.09 -0.02 | 0.02 0.01 | 1.41 1.41", "O2 | -0.05 0.90 -2.03 | 0.00 0.03 -0.03 | 0.01 0.01 | -1.31 -1.32", "O3 | 2.04 0.14 0.54 | -0.01 -0.01 0.01 | 0.47 0.52 | -1.06 -1.03", "O4 | -2.13 0.02 0.40 | -0.01 -0.02 0.03 | 0.63 0.67 | -0.93 -0.90", "O5 | 0.05 0.92 2.29 | 0.00 0.01 0.02 | 0.00 0.00 | -1.34 -1.34", "O6 | -0.11 -3.31 0.36 | 0.03 0.14 -0.13 | 0.55 0.00 | -0.99 -1.34", "O7 | -1.68 -1.98 -1.86 | -0.02 0.03 -0.04 | 0.02 0.01 | -1.32 -1.32", "O8 | 1.60 -1.98 -1.98 | 0.01 0.02 -0.03 | 0.02 0.01 | -1.29 -1.30", "Ga2 | -0.05 -5.08 -0.17 | 0.00 0.10 0.13 | 0.00 0.00 | 1.97 1.98", "O9 | -0.05 -4.88 -2.02 | 0.00 -0.01 0.04 | 0.01 0.00 | -1.33 -1.33", "O10 | -0.08 -4.82 2.20 | 0.02 -0.12 0.01 | 0.33 0.00 | -1.14 -1.34"]}, "curves_in_HSE06": {"columns": "x | Q in u½Å | the cell's energy in eV above its own minimum, of Li_Zn–F_i(+1) | of Li_Zn–F_i(0). Brackets mark a point that the curve leaves out, as one charge's electrons are changing their state there or before it, and a dash one that wasn't obtained.", "points": ["-1.85 | -5.75 | 2.611 | –", "-1.38 | -4.30 | 1.412 | –", "-0.92 | -2.87 | 0.611 | –", "-0.47 | -1.46 | 0.154 | (1.477)", "0.00 | 0.00 | 0.000 | 1.049", "0.25 | 0.78 | 0.041 | 0.610", "0.50 | 1.55 | 0.153 | 0.278", "0.75 | 2.33 | 0.306 | 0.071", "1.00 | 3.11 | (0.413) | 0.000", "1.35 | 4.20 | (0.576) | 0.152", "1.69 | 5.27 | (1.024) | 0.618", "2.03 | 6.30 | – | 1.421", "2.36 | 7.33 | – | 2.627"]}, "host_crystal": {"primitive_cell_Å": ["6.6346 0.0248 0.0275", "-1.6479 2.8543 0.0000", "1.6985 0.9806 8.6074"], "supercell_matrix": [[-2, -3, 1], [0, 3, -1], [-1, -3, -1]], "nearest_image_Å": 13.2, "means_over_directions_in_r²SCAN": {"optical_permittivity": 4.05, "static_permittivity": 11.9, "mean_longitudinal_optical_phonon_meV": 70}, "masses_of_one_band_and_valley_in_HSE06": {"electron": {"density_of_states": 0.25, "harmonic_mean": 0.25}, "hole": {"density_of_states": 2.1, "harmonic_mean": 1.7}}}, "notes_on_the_results": {"notes_with_values_in_HSE06_unless_they_name_another_method": ["This Li_Zn–F_i(0) lies 0.02 eV above the lowest that was found at that charge. The level between the two charges' lowest states is at 0.28 eV from the valence band's edge.", "The search for starts, in HSE06 or r²SCAN, met a state well under its own lowest Li_Zn–F_i(0), at this charge or another, in which the host had rearranged further or another defect had formed. That state wasn't taken as a start.", "In r²SCAN a carrier spread over the cell on relaxing, so there are no values."]}, "run_times": ["HSE06 relaxation and search for lower electronic states in our DFT code, 3 runs (169 atoms): 36 to 51 s each on one H100.", "HSE06 in our DFT code: both charges' relaxations, the points of both curves, and the searches for lower electronic states (169 atoms): 332 s on one H100.", "HSE06 relaxation of the perfect supercell, and band edges in the primitive cell, in our DFT code (168 atoms): 20 s on one H200.", "HSE06 electron–phonon couplings with the band edges in our DFT code (169 atoms): 114 s on one H100.", "DD-r²SCAN in our DFT code: both charges' relaxations, the points of both curves, and the searches for lower electronic states (169 atoms): 416 s on one H100.", "DD-r²SCAN relaxation of the perfect supercell, and band edges in the primitive cell, in our DFT code (168 atoms): 20 s on one H200.", "HISS in our DFT code: both charges' relaxations, the points of both curves, and the searches for lower electronic states (169 atoms): 535 s on one H100.", "HISS relaxation of the perfect supercell, and band edges in the primitive cell, in our DFT code (168 atoms): 41 s on one H200.", "r²SCAN in our DFT code: both charges' relaxations, the points of both curves, and the searches for lower electronic states (169 atoms): 1,883 s on 32 vCPUs (AMD EPYC 9755).", "r²SCAN relaxation of the perfect supercell, and band edges in the primitive cell, in our DFT code (168 atoms): 36 s on 32 vCPUs (AMD EPYC)."]}